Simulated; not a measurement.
{"property": "capture of carriers at a defect's level", "host": "bixbyite In₂O₃", "formula": "In2O3", "space_group": "Ia-3", "defect": "Ga on a site of In next to an interstitial F", "symbol": "Ga_In–F_i", "level": "(+1/0)", "lies_on": "site 1 of In's 2 kinds (6 O at a mean 2.18 Å in the crystal)", "series": ["Capture at the levels of Ga_In–F_i in bixbyite In₂O₃", "Capture at the (+1/0) level of Ga_In in bixbyite In₂O₃, alone and with a neighbouring defect", "Capture at the (+1/0) level of F_i in bixbyite In₂O₃, alone and with a neighbouring defect"], "method": "Every value is calculated by DFT, and not measured, in our plane-wave PAW DFT code. Each is under its method's name: the screened hybrid HSE06; DD-r²SCAN, which is r²SCAN with a share of 1/ε∞ = 0.232 of unscreened exact exchange; the middle-range hybrid HISS; or plain r²SCAN, whose gap is too narrow. The cell has 160 sites, on r²SCAN's lattice, with one mean-value k-point and smooth cutoffs centred on 510 eV (HSE06 and HISS) and 570 eV (DD-r²SCAN and r²SCAN). Each charge's start came from a search of many sites, shapes and spins in r²SCAN and HSE06, on an earlier build. HSE06 relaxed those starts. To find two states that a downhill path joins, one charge's structure is then given the other charge and relaxed. Each method relaxed both states at those spins, and followed each along the line through the minima, with closed shells kept unpolarised. Lower electronic states were searched for at both minima's structures, and not at the other points. The points take a looser SCF tolerance than the default, which moved a test's energy by under 0.2 meV. Where the carrier leaves its orbital on the defect, the difference of the two curves is extended as a straight line. Levels have Kumagai and Oba's correction (Phys. Rev. B 89, 195205), and count from that method's own band edges. The ions beyond the cell are added, as a second vibration that a point charge displaces, to the relaxation energies, Huang–Rhys factors, light, barriers and cross-sections. Cross-sections follow Alkauskas, Yan and Van de Walle (Phys. Rev. B 90, 075202), on each method's anharmonic curves. All take HSE06's electron–phonon coupling with the bands within 26 meV of the edge, uncorrected for the cell's charge, and a point charge's Sommerfeld factor at HSE06's harmonic mean mass. That analysis is by our own code. There is no spin–orbit coupling, dispersion term, vibrational entropy or narrowing of the gap by vibrations.", "lab_check": {"result": "This kind missed most of the marks that were set before it was compared with measurements. Only its levels passed. The figures are HSE06's, mostly for Si, Ge and GaN, and no gate oxide or silicon nitride was checked.", "levels": "Passed in HSE06 and DD-r²SCAN, and missed in the other two. 55 of 57 were found, and missed by 0.13 eV on average (10% of the gap), and by up to 0.67. DD-r²SCAN's missed by 0.13, HISS's by 0.18 and r²SCAN's by 0.28. Differences within a host missed by 0.14 eV, which is 90% of their mean size, though those over 0.2 eV had the right sign in 93% of pairs. The only three in oxides (Ga₂O₃ and ZnO) were all about 0.4 eV too shallow (34 to 71% of their depth). HSE06's gaps of GaN and AlN are 8% too narrow, and the other hybrids' 5 to 16% too wide. Oxides' gaps may be further off.", "relaxation_energies": "Missed. 20 were too large by 0.17 eV on average (53% of the measured mean), as an offset and not a factor, and the other hybrids' were larger still. In GaN about 0.07 eV of that comes from how the measured ones are defined. Changes within a host were good to 28%, and those over 0.1 eV had the right sign in 96% of pairs. Ten phonon energies were 37% too low, largely as they leave out the ions beyond the cell.", "light": "Missed. All 16 energies were too low, by 0.45 eV on average (17%; DD-r²SCAN's missed by 12% and HISS's by 11%) and by up to 1.3 in ZnO, though changes over 0.2 eV within a host all had the right sign. Ten widths in GaN were within 11% on average, but their order was unreliable.", "cross_sections": "Missed badly. 30 of 44 got a value. The 16 that release under three times their relaxation energy were off by a median factor of 10, and by up to 10⁵. The other 14 were off by a median factor of about 6,000, and by up to 10¹⁰ or more, nearly all too low, as were all 7 at attractive centres.", "barriers": "Missed. The cross-sections' own had a value for only 11, which missed by 0.02 eV on average, or as much as their size. Of the 16 classical barriers on the curves, 8 were under 0.1 eV, and the rest were 0.12 to 2.3 eV. So a high barrier or a small cross-section here doesn't show that the real capture is slow."}, "known_error": "A random sample, of 69 levels of 25 defects, was repeated in HSE06 in a cell about twice as large, at one k-point. In gaps over 2 eV the levels moved by 0.3% of the gap on average, the relaxation energies by 1.5% of their mean and the barriers by 5% of theirs. In narrower gaps those were 1.3%, 7% and 27%, the last mostly in a few cases. Cross-sections typically moved under twofold, but at worst by over 10⁵ (in Ge). By the later, fuller set of those repeats, about one in nine distances between the minima, and one in seven Huang–Rhys factors, moved by 10% or more. Searching 26 crossings in all coordinates changed their barriers by about 20% of their mean, and lowered 5 by over 0.1 eV. In a small cell, VASP's HSE06 repeated 172 sums of the two relaxation energies to 0.3% of their mean in the wider gaps, and to 0.5% in the narrower. In one more it ended in another electronic state, and was 55% higher. A barrier that rests on an extended curve is rough. Searching 61 defects again, with three times the random moves, found a lower state at 7 of their 183 stable charges (4%).", "definitions": "Q is the mass-weighted distance along the straight line from the higher charge's minimum (x = 0) to the lower's (x = 1). A charge's relaxation energy is its energy at the other's structure above its own minimum. Its phonon energy is from the cell's curvature along Q about that minimum, and its Huang–Rhys factor counts the phonons in its relaxation. A barrier on the curves is the least classical energy at which the two states meet, with the carrier at its band's edge. Tunnelling or a crossing off the line can make a real activation energy far lower, and a repulsive centre's field adds to it. Marcus's is (released − λ)²/4λ, for the mean relaxation energy λ, where the two are within twofold. A capture is inverted if it releases more than the final charge's relaxation energy. Light's energies are vertical ones, between the level and that band's edge. They're given where they lie in the gap and both charges keep the carrier on the defect, and don't show that it glows. A width is at half height, for a Gaussian. It takes one vibration along the line for all those in the cell, and so is narrower than they would give wherever soft and stiff ones both take part. A cross-section is for direct capture by many phonons alone, into one final structure, and is the coefficient over √(3kT/m), with the density-of-states mass. It leaves out capture through excited or hydrogen-like states, other vibrations, Auger capture and light, so a real one can be far larger. The carrier is taken to be in its band, though many oxides trap holes by themselves. A host's atom between the sites, with an empty site beside it, has sometimes just swung aside by about 1 Å, with its bonds whole. A small v is a vacancy.", "notes_with_values_in_HSE06_unless_they_name_another_method": ["In this host HSE06 traps a hole with no defect, about 0.12 eV from its band's edge. So a defect binds one only by as much as its level is deeper than that.", "Some of these results are doubtful; see the notes after them."], "band_gap_eV": {"HSE06": 2.6, "DD-r²SCAN": 3.52, "HISS": 3.55, "r²SCAN": 1.67}, "level_above_valence_band_eV": {"HSE06": 0.27, "DD-r²SCAN": 0.73, "HISS": 0.71}, "distance_between_the_minima_u½Å": {"HSE06": 2.94, "DD-r²SCAN": 3.2, "HISS": 4.24}, "longest_move_of_an_atom_Å": {"HSE06": 0.18, "DD-r²SCAN": 0.19, "HISS": 0.37}, "part_of_each_relaxation_energy_from_ions_beyond_the_cell_eV": 0.22, "states": [{"charge": 1, "net_spin_μB": 2, "structure_in_HSE06": "One F lies between the sites, with 3 In at 2.16 to 2.51 Å and 4 O at 2.44 to 2.73 Å. One Ga lies on a 6-fold site of In, with 6 O at 1.93 to 2.11 Å. Those two atoms are 3.99 Å apart. Of the host's other atoms, these have drawn apart: In–O from 2.21 to 3.06 Å.", "relaxation_is_a_rough_one_from_an_extended_curve_in": "HSE06, DD-r²SCAN and HISS", "relaxation_energy_eV": {"HSE06": 0.74, "DD-r²SCAN": 0.82, "HISS": 1.35}, "phonon_energy_meV": {"HSE06": 22, "DD-r²SCAN": 24, "HISS": 23}, "Huang_Rhys_factor": {"HSE06": 27.0, "DD-r²SCAN": 27.0, "HISS": 51.0}}, {"charge": 0, "net_spin_μB": 1, "structure_in_HSE06": "One F lies between the sites, with 3 In at 2.11 to 2.62 Å and 4 O at 2.34 to 2.72 Å. One Ga lies on a 6-fold site of In, with 6 O at 1.93 to 2.12 Å. Those two atoms are 3.82 Å apart. Of the host's other atoms, these have drawn apart: In–O from 2.21 to 3.15 Å.", "relaxation_energy_eV": {"HSE06": 1.01, "DD-r²SCAN": 1.18, "HISS": 1.59}, "phonon_energy_meV": {"HSE06": 28, "DD-r²SCAN": 29, "HISS": 29}, "Huang_Rhys_factor": {"HSE06": 31.0, "DD-r²SCAN": 36.0, "HISS": 50.0}}], "electron_capture": {"reaction": "Ga_In–F_i(+1) + e⁻ → Ga_In–F_i(0)", "centre": "attractive", "energy_released_eV": {"HSE06": 2.33, "DD-r²SCAN": 2.79, "HISS": 2.84}, "barrier_rests_on_an_extended_curve_in": "HSE06, DD-r²SCAN and HISS", "Marcus's_barrier_eV": {"HSE06": 0.6, "DD-r²SCAN": 0.81, "HISS": 0.31}, "emitted_light_eV": {"HSE06": 1.32, "DD-r²SCAN": 1.61, "HISS": 1.24}, "its_width_at_0_K_eV": {"HSE06": 0.48, "DD-r²SCAN": 0.49, "HISS": 0.51}, "doubts_on_the_cross_section": "An attractive centre often captures much faster through its hydrogen-like states.", "direct_multiphonon_cross_section_at_300_K_cm²": {"HSE06": 3.3e-19, "DD-r²SCAN": 6.4e-21}, "its_range_among_the_hybrids_in_decades": 1.7, "in_HSE06": {"coupling_eV_per_u½Å": 0.018, "coupling_taken_at": "Ga_In–F_i(+1)", "Sommerfeld_factor_at_300_K": 7.3, "coefficient_at_300_K_cm³_per_s": 8.2e-12, "cross_section_cm²": {"150 K": 1.6e-20, "450 K": 2.5e-18}, "its_activation_energy_near_300_K_eV": 0.13}}, "hole_capture": {"reaction": "Ga_In–F_i(0) + h⁺ → Ga_In–F_i(+1)", "centre": "neutral", "energy_released_eV": {"HSE06": 0.27, "DD-r²SCAN": 0.73, "HISS": 0.71}, "barrier_rests_on_an_extended_curve_in": "HSE06, DD-r²SCAN and HISS", "barrier_on_the_curves_eV": {"HSE06": 0.08, "DD-r²SCAN": 0.0, "HISS": 0.09}, "Marcus's_barrier_eV": {"HSE06": 0.1, "DD-r²SCAN": 0.02, "HISS": 0.1}, "absorbed_light_that_frees_the_carrier_eV": {"HSE06": 1.29, "DD-r²SCAN": 1.9, "HISS": 2.31}, "doubts_on_the_cross_section": "A value over 8.5e-15 cm² passes what s-wave scattering allows at 300 K, so it only shows that the capture is very fast.", "direct_multiphonon_cross_section_at_300_K_cm²": {"HSE06": 3.7e-16, "DD-r²SCAN": 1.1e-14}, "its_range_among_the_hybrids_in_decades": 1.5, "in_HSE06": {"coupling_eV_per_u½Å": 0.013, "coupling_taken_at": "Ga_In–F_i(+1)", "Sommerfeld_factor_at_300_K": 1.0, "coefficient_at_300_K_cm³_per_s": 1.9e-09, "cross_section_cm²": {"150 K": 1.4e-16, "450 K": 5.6e-16}, "its_activation_energy_near_300_K_eV": 0.03}}, "agreement_between_methods": {"the_level_lies": {"in the gap's lower half": "HSE06, DD-r²SCAN and HISS"}, "the_lower_barrier_on_the_curves_is": {"the hole's": "HSE06, DD-r²SCAN and HISS"}, "the_electron's_capture_is": {"inverted": "HSE06, DD-r²SCAN and HISS"}, "the_hole's_capture_is": {"not inverted": "HSE06, DD-r²SCAN and HISS"}, "range_of_λ_among_the_hybrids_as_percent_of_its_mean": 53}, "atoms_in_HSE06": {"orbital_that_takes_the_carrier": "By Löwdin's projections at x = 0.5 and one k-point, which can make like atoms differ, it has 37% on O7 (mostly p), 26% on O11 (mostly p), 7% on O12 (mostly p) and 6% on O10 (mostly p), and 16% on the half of the atoms that is furthest from the defect.", "bonds_and_near_distances_that_change_most_Å_from_+1_to_0": ["O7–O11 2.51 → 2.75", "In3–O7 2.313 → 2.153", "O11–In6 2.232 → 2.121", "In1–O7 2.374 → 2.271", "In2–F1 2.193 → 2.112", "In5–O11 2.280 → 2.206", "O10–In4 2.290 → 2.231"], "columns": "atom | place at x = 0, in Å from the defect's middle | move to x = 1, in Å | moments at x = 0 and 1, in μB | Bader charges likewise", "nearest_atoms": ["F1 | 0.82 1.57 -0.92 | -0.03 -0.13 0.13 | 0.05 0.05 | -0.79 -0.79", "Ga1 | -0.82 -1.57 0.92 | 0.00 0.00 0.00 | 0.01 0.01 | 2.02 2.01", "O1 | -1.68 -2.83 2.10 | 0.00 0.00 0.01 | 0.00 0.00 | -1.32 -1.32", "O2 | -0.45 -0.49 -0.66 | -0.04 -0.02 -0.02 | 0.79 0.80 | -0.81 -0.79", "O3 | 0.53 -0.56 2.01 | 0.01 0.00 0.01 | 0.01 0.01 | -1.31 -1.32", "O4 | -2.15 -0.20 1.73 | 0.00 0.00 0.00 | 0.00 0.00 | -1.32 -1.32", "O5 | 0.55 -2.79 -0.05 | 0.00 0.01 0.01 | 0.00 0.00 | -1.31 -1.32", "O6 | -2.09 -2.38 -0.56 | -0.01 -0.02 0.00 | 0.11 0.10 | -1.26 -1.27", "In1 | -0.88 1.09 -2.15 | 0.05 0.05 0.00 | 0.01 0.01 | 2.04 2.03", "In2 | 1.86 0.82 0.86 | 0.03 0.00 0.04 | 0.00 0.00 | 2.00 2.00", "O7 | 0.53 2.74 -3.10 | 0.02 -0.01 0.12 | 0.52 0.00 | -0.99 -1.30", "O8 | 3.07 2.30 -0.07 | -0.02 0.00 -0.01 | 0.00 0.00 | -1.30 -1.30", "In3 | 2.14 3.57 -1.67 | -0.07 -0.03 -0.02 | 0.01 0.00 | 2.00 2.00", "O9 | -1.81 2.19 -0.58 | 0.01 0.01 0.01 | 0.00 0.00 | -1.30 -1.30", "O10 | 0.56 4.53 -0.68 | 0.00 0.03 0.07 | 0.04 0.00 | -1.29 -1.31", "In4 | 1.76 5.79 0.81 | 0.00 0.00 0.01 | 0.00 0.00 | 1.97 1.97", "O11 | 0.19 2.20 -5.53 | -0.02 -0.01 -0.13 | 0.31 0.00 | -1.15 -1.31", "In5 | 1.44 3.64 -6.78 | -0.03 -0.04 -0.04 | 0.00 0.00 | 1.97 1.97", "In6 | -0.80 1.04 -7.16 | 0.01 0.02 -0.01 | 0.01 0.00 | 1.97 1.97", "O12 | 0.64 2.25 -8.28 | 0.00 0.01 -0.12 | 0.05 0.00 | -1.29 -1.31"]}, "curves_in_HSE06": {"columns": "x | Q in u½Å | the cell's energy in eV above its own minimum, of Ga_In–F_i(+1) | of Ga_In–F_i(0). Brackets mark a point that the curve leaves out, as one charge's electrons are changing their state there or before it, and a dash one that wasn't obtained.", "points": ["-2.06 | -6.05 | 2.609 | –", "-1.54 | -4.51 | 1.410 | –", "-1.03 | -3.03 | 0.614 | –", "-0.54 | -1.59 | 0.162 | (1.787)", "0.00 | 0.00 | 0.000 | 0.791", "0.25 | 0.73 | 0.031 | 0.449", "0.50 | 1.47 | 0.114 | 0.201", "0.75 | 2.20 | (0.229) | 0.051", "1.00 | 2.94 | (0.325) | 0.000", "1.42 | 4.16 | (0.469) | 0.145", "1.84 | 5.42 | – | 0.608", "2.27 | 6.67 | – | 1.411", "2.70 | 7.95 | – | 2.615"]}, "host_crystal": {"primitive_cell_Å": ["5.0785 5.0785 5.0785", "5.0785 -5.0785 -5.0785", "-5.0785 5.0785 -5.0785"], "supercell_matrix": [[-1, 1, 0], [-1, -1, -2], [-1, -2, -1]], "nearest_image_Å": 14.4, "means_over_directions_in_r²SCAN": {"optical_permittivity": 4.31, "static_permittivity": 10.5, "mean_longitudinal_optical_phonon_meV": 70}, "masses_of_one_band_and_valley_in_HSE06": {"electron": {"density_of_states": 0.22, "harmonic_mean": 0.22}, "hole": {"density_of_states": 5.0, "harmonic_mean": 4.4}}}, "notes_on_the_results": {"notes_with_values_in_HSE06_unless_they_name_another_method": ["The search for starts, in HSE06 or r²SCAN, met a state well under its own lowest Ga_In–F_i(+1), at this charge or another, in which the host had rearranged further or another defect had formed. That state wasn't taken as a start.", "In HISS an atom ended over 0.25 Å from its start, so the values are for another structure than HSE06's.", "In HISS the carrier changes its orbital on the defect between the minima. The curves keep to one orbital, so barriers beyond that change are less sure.", "In r²SCAN a carrier spread over the cell on relaxing, so there are no values.", "With no defect, this host traps two holes in HSE06 as an O–O bond, and this level is little deeper than that, if at all. "]}, "run_times": ["HSE06 relaxation and search for lower electronic states in our DFT code, 3 runs (161 atoms): 33 to 50 s each on one H100.", "HSE06 in our DFT code: both charges' relaxations, the points of both curves, and the searches for lower electronic states (161 atoms): 257 s on one H100.", "HSE06 relaxation of the perfect supercell, and band edges in the primitive cell, in our DFT code (160 atoms): 18 s on one H200.", "HSE06 electron–phonon couplings with the band edges in our DFT code (161 atoms): 183 s on one H100.", "DD-r²SCAN in our DFT code: both charges' relaxations, the points of both curves, and the searches for lower electronic states (161 atoms): 466 s on one H100.", "DD-r²SCAN relaxation of the perfect supercell, and band edges in the primitive cell, in our DFT code (160 atoms): 16 s on one H100.", "HISS in our DFT code: both charges' relaxations, the points of both curves, and the searches for lower electronic states (161 atoms): 404 s on one H100.", "HISS relaxation of the perfect supercell, and band edges in the primitive cell, in our DFT code (160 atoms): 38 s on one H200.", "r²SCAN in our DFT code: both charges' relaxations, the points of both curves, and the searches for lower electronic states (161 atoms): 1,585 s on 32 vCPUs (AMD EPYC 9755).", "r²SCAN relaxation of the perfect supercell, and band edges in the primitive cell, in our DFT code (160 atoms): 84 s on 32 vCPUs (Intel Xeon)."]}